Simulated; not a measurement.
{"material": "CuAu(101) on TiO₂-ended BaTiO₃(001) (cubic perovskite structure)", "family": "metal films on oxides and halides", "design": {"metal": "CuAu(101)", "substrate": "BaTiO3(001):TiO2"}, "interface": "CuAu(101) on TiO₂-ended BaTiO₃(001) (cubic perovskite structure)", "metal_structure": "L1₀", "model": "A clean film on a clean face, at 0 K. It is strained to a common cell with at least six of its atoms to a layer, and never to a smaller one or a multiple of that, even where the two lattices match, so it usually meets the face at many different sites. The work of adhesion is the work to part them, or twice the metal's surface energy if that is less. The contact angle follows from it by the Young–Dupré equation.", "method": "r²SCAN+rVV10 with PAW at 450 eV, in the DFT code. The learned potential PET-MAD searched for the face's reconstruction and the film's placing, and DFT relaxed the lowest that it found, with the ceramic's lower half held and the film's outer layers rigid. There is no dipole correction. Each material's crystal and surface energy, and an insulator's band edges, were calculated once beforehand, and aren't among this design's timed runs.", "check_against_measurements": {"summary": "The work of adhesion was compared with published wetting, mostly read at second hand (Harding 1970, Ogino 1973, Li 1992, Gladkikh 2015, and others). Nearly all is of liquid drops, whose works were divided by 0.78, the median ratio of the liquids' measured tensions to the calculated surface energies. On 46 pairs, changes were 0.73 J/m² off, against 0.84 for predicting none, but changes of substrate alone were no better than predicting none, and Fe, Co and Ni on silica came out about 1 J/m² too low. So the least change is supported only for a change of metal. A single contact angle, fitted to all pairs, does better, at 0.60. Pairs that reacted in the laboratory were left out, though some are allowed here, such as Ti on MgO. The angle was not scored, and the height and the barrier are unchecked. Three pairs that were found later, on Y₂O₃ and BaTiO₃, were missed by 0.4 to 0.6 J/m², and leave those figures nearly as they are. Only 16 of the listed crystals were compared, so the rest are unchecked, as are films of Sb, Bi and compounds.", "properties": {"work of adhesion": {"bar": "missed, with an error in a change of 0.73 J/m² where at most 0.45 was allowed, and 73% of signs right where 80% were needed", "least_change_taken_as_resolved": "0.8 J/m²"}}, "failed": {"a work of adhesion's change between two substrates": "an error in a change of 0.68 J/m², against a bar of 0.45 and 0.60 for predicting no change"}}, "warnings": ["A barrier below about 1 eV may be no barrier at all, since r²SCAN's Fermi level stops near its own conduction edge, which lies up to 0.8 eV below HSE06's.", "There is no Hubbard U, and no spin unless the metal is a magnet, so electrons that pass to the oxide's cations are poorly described.", "The film is perfectly ordered, and none of its elements is let gather at a face. Its contact angle is only formal."], "work_of_adhesion_J_per_m2": 1.16, "work_to_part_J_per_m2": 1.16, "work_to_part_before_sides_relax_J_per_m2": 1.54, "work_to_part_by_PET_MAD_J_per_m2": 0.72, "given_back_as_sides_relax_J_per_m2": {"film": 0.2, "ceramic": 0.18}, "contact_angle_degrees": 100, "metal_surface_energy_J_per_m2": 1.41, "ceramic_surface_energy_mean_of_both_faces_J_per_m2": 1.28, "first_layer_above_highest_ceramic_atom_angstrom": 2.24, "first_layer_to_nearest_ceramic_atom": {"Au–Ba": {"least_angstrom": 4.52, "mean_angstrom": 4.83, "film_atoms": 6, "film_atoms_near_the_least": 4, "near_means_within_angstrom": 0.35}, "Au–O": {"least_angstrom": 3.02, "mean_angstrom": 3.11, "film_atoms": 6, "film_atoms_near_the_least": 6, "near_means_within_angstrom": 0.35}, "Au–Ti": {"least_angstrom": 2.76, "mean_angstrom": 3.09, "film_atoms": 6, "film_atoms_near_the_least": 4, "near_means_within_angstrom": 0.35}, "Cu–Ba": {"least_angstrom": 4.42, "mean_angstrom": 4.51, "film_atoms": 6, "film_atoms_near_the_least": 6, "near_means_within_angstrom": 0.35}, "Cu–O": {"least_angstrom": 2.0, "mean_angstrom": 2.27, "film_atoms": 6, "film_atoms_near_the_least": 4, "near_means_within_angstrom": 0.35}, "Cu–Ti": {"least_angstrom": 2.85, "mean_angstrom": 2.9, "film_atoms": 6, "film_atoms_near_the_least": 6, "near_means_within_angstrom": 0.35}}, "in_the_top_angstrom_of_a_cell_of_the_bare_face": "2 O and 1 Ti", "area_angstrom2": 79.3, "film_principal_strains": [0.0346, -0.0103], "angle_as_laid_between_film_shortest_in_plane_bond_and_face_shortest_repeat_degrees": 14.0, "k_mesh": [5, 2, 1], "electron_barrier_with_HSE06_edges_eV": 0.11, "ceramic_HSE06_gap_on_its_mesh_eV": 3.25, "barrier_range_over_the_middle_atoms_eV": 0.45, "barrier_definition": "The bulk's HSE06 conduction edge, lined up on the electrostatic potential at the slab's middle atoms, less the slab's r²SCAN+rVV10 Fermi level. The range is the span of those atoms' line-ups. That span is between single sites of a thin, relaxed slab, and isn't the mean's error. In 173 test designs the innermost atoms alone moved the mean by at most about 0.25 eV.", "bulk_HSE06_and_r2SCAN_edges_seconds_on_16_CPUs": 14, "crystals": ["CuAu is indexed in P4/mmm, with a = 2.845 Å, c = 3.533 Å, as DFT relaxed it. It started from the Crystallography Open Database's entry 9004223, which PET-MAD relaxed first."], "structure_relaxed_by_PET_MAD": {"cell_angstrom": [[3.982, 3.982, 0.0], [-7.965, 11.947, 0.0], [0.0, 0.0, 30.075]], "elements": ["Ba", "Ba", "Ba", "Ba", "Ba", "O", "O", "O", "O", "O", "Ti", "Ti", "Ti", "Ti", "Ti", "O", "O", "O", "O", "O", "O", "O", "O", "O", "O", "Ba", "Ba", "Ba", "Ba", "Ba", "O", "O", "O", "O", "O", "Ti", "Ti", "Ti", "Ti", "Ti", "O", "O", "O", "O", "O", "O", "O", "O", "O", "O", "Ba", "Ba", "Ba", "Ba", "Ba", "O", "O", "O", "O", "O", "Ti", "Ti", "Ti", "Ti", "Ti", "O", "O", "O", "O", "O", "O", "O", "O", "O", "O", "Cu", "Cu", "Cu", "Cu", "Cu", "Cu", "Au", "Au", "Au", "Au", "Au", "Au", "Cu", "Cu", "Cu", "Cu", "Cu", "Cu", "Au", "Au", "Au", "Au", "Au", "Au", "Cu", "Cu", "Cu", "Cu", "Cu", "Cu", "Au", "Au", "Au", "Au", "Au", "Au", "Cu", "Cu", "Cu", "Cu", "Cu", "Cu", "Au", "Au", "Au", "Au", "Au", "Au"], "positions_angstrom": [[-3.976, 7.972, 5.522], [-3.976, 11.954, 5.522], [0.006, 0.007, 5.522], [0.006, 3.989, 5.522], [0.006, 7.972, 5.522], [-1.995, 9.952, 5.5], [-5.978, 9.952, 5.5], [1.987, 1.987, 5.5], [1.987, 5.97, 5.5], [-1.995, 5.97, 5.5], [-1.978, 9.97, 7.386], [-5.96, 9.97, 7.386], [2.004, 2.006, 7.386], [2.004, 5.988, 7.386], [-1.978, 5.988, 7.386], [-3.99, 9.952, 7.413], [-3.99, 13.934, 7.413], [-0.008, 1.987, 7.413], [-0.008, 5.969, 7.413], [-0.008, 9.952, 7.413], [-1.995, 7.957, 7.413], [-1.995, 11.939, 7.413], [-5.978, 11.939, 7.413], [1.987, 3.974, 7.413], [-1.995, 3.974, 7.413], [-3.982, 7.965, 9.457], [-3.982, 11.947, 9.457], [0.0, 0.0, 9.457], [0.0, 3.982, 9.457], [0.0, 7.965, 9.457], [-1.991, 9.956, 9.457], [-5.974, 9.956, 9.457], [1.991, 1.991, 9.457], [1.991, 5.974, 9.457], [-1.991, 5.974, 9.457], [-1.927, 9.888, 11.391], [-5.916, 9.897, 11.399], [2.047, 1.93, 11.373], [2.048, 5.91, 11.4], [-1.938, 5.913, 11.396], [-4.033, 9.988, 11.474], [-4.04, 13.971, 11.448], [-0.041, 2.015, 11.464], [-0.057, 6.005, 11.464], [-4.031, 6.004, 11.448], [-2.017, 8.021, 11.449], [-2.017, 12.006, 11.475], [-6.002, 12.008, 11.448], [1.969, 4.027, 11.464], [-2.021, 4.042, 11.465], [-3.956, 7.943, 13.498], [-3.977, 11.948, 13.464], [-7.947, 11.93, 13.502], [0.018, 3.962, 13.473], [0.002, 7.959, 13.504], [-1.966, 9.939, 13.497], [-6.049, 10.039, 13.479], [2.015, 1.969, 13.561], [1.963, 6.002, 13.442], [-2.054, 6.04, 13.519], [-1.982, 9.953, 15.38], [-5.887, 9.877, 15.359], [-5.92, 13.884, 15.436], [2.061, 5.898, 15.321], [-1.899, 5.872, 15.408], [-4.052, 10.019, 15.351], [-4.035, 13.97, 15.66], [-0.081, 2.038, 15.42], [-0.059, 6.014, 15.427], [-0.108, 10.054, 15.649], [-2.076, 8.096, 15.656], [-2.043, 12.028, 15.352], [-6.002, 12.002, 15.662], [1.946, 4.063, 15.419], [-2.03, 4.044, 15.422], [0.179, 17.757, 17.665], [-1.814, 15.762, 17.666], [-5.066, 19.021, 17.901], [-8.247, 22.264, 17.655], [-3.072, 21.019, 17.903], [-6.318, 24.196, 17.662], [-1.05, 13.022, 18.042], [0.986, 14.969, 17.997], [-2.475, 18.429, 18.097], [-5.656, 21.608, 18.147], [-4.447, 16.417, 18.027], [-3.661, 23.596, 17.999], [2.031, 15.892, 20.217], [0.064, 13.927, 20.216], [-3.244, 17.18, 20.238], [-6.634, 20.525, 20.25], [-1.224, 19.199, 20.239], [-4.57, 22.589, 20.25], [-2.627, 14.6, 19.986], [-0.629, 16.584, 19.98], [-3.986, 19.942, 20.162], [-7.306, 23.264, 20.018], [-1.968, 21.907, 20.149], [-5.294, 25.235, 19.988], [-0.037, 17.984, 22.359], [-2.029, 15.992, 22.359], [-5.347, 19.311, 22.359], [-8.666, 22.63, 22.359], [-3.356, 21.302, 22.359], [-6.675, 24.621, 22.359], [-1.365, 13.338, 22.359], [0.626, 15.329, 22.359], [-2.692, 18.647, 22.359], [-6.011, 21.966, 22.359], [-4.684, 16.656, 22.359], [-4.02, 23.957, 22.359], [1.268, 16.678, 24.575], [-0.723, 14.687, 24.575], [-4.042, 18.006, 24.575], [-7.36, 21.324, 24.575], [-2.05, 19.997, 24.575], [-5.369, 23.315, 24.575], [-3.378, 15.35, 24.575], [-1.387, 17.342, 24.575], [-4.705, 20.66, 24.575], [-8.024, 23.979, 24.575], [-2.714, 22.652, 24.575], [-6.033, 25.97, 24.575]]}, "structure_relaxed_by_DFT": {"cell_angstrom": [[3.982, 3.982, 0.0], [-7.965, 11.947, 0.0], [0.0, 0.0, 30.075]], "elements": ["Ba", "Ba", "Ba", "Ba", "Ba", "O", "O", "O", "O", "O", "Ti", "Ti", "Ti", "Ti", "Ti", "O", "O", "O", "O", "O", "O", "O", "O", "O", "O", "Ba", "Ba", "Ba", "Ba", "Ba", "O", "O", "O", "O", "O", "Ti", "Ti", "Ti", "Ti", "Ti", "O", "O", "O", "O", "O", "O", "O", "O", "O", "O", "Ba", "Ba", "Ba", "Ba", "Ba", "O", "O", "O", "O", "O", "Ti", "Ti", "Ti", "Ti", "Ti", "O", "O", "O", "O", "O", "O", "O", "O", "O", "O", "Cu", "Cu", "Cu", "Cu", "Cu", "Cu", "Au", "Au", "Au", "Au", "Au", "Au", "Cu", "Cu", "Cu", "Cu", "Cu", "Cu", "Au", "Au", "Au", "Au", "Au", "Au", "Cu", "Cu", "Cu", "Cu", "Cu", "Cu", "Au", "Au", "Au", "Au", "Au", "Au", "Cu", "Cu", "Cu", "Cu", "Cu", "Cu", "Au", "Au", "Au", "Au", "Au", "Au"], "positions_angstrom": [[-3.976, 7.972, 5.522], [-3.976, 11.954, 5.522], [0.006, 0.007, 5.522], [0.006, 3.989, 5.522], [0.006, 7.972, 5.522], [-1.995, 9.952, 5.5], [-5.978, 9.952, 5.5], [1.987, 1.987, 5.5], [1.987, 5.97, 5.5], [-1.995, 5.97, 5.5], [-1.978, 9.97, 7.386], [-5.96, 9.97, 7.386], [2.004, 2.006, 7.386], [2.004, 5.988, 7.386], [-1.978, 5.988, 7.386], [-3.99, 9.952, 7.413], [-3.99, 13.934, 7.413], [-0.008, 1.987, 7.413], [-0.008, 5.969, 7.413], [-0.008, 9.952, 7.413], [-1.995, 7.957, 7.413], [-1.995, 11.939, 7.413], [-5.978, 11.939, 7.413], [1.987, 3.974, 7.413], [-1.995, 3.974, 7.413], [-3.982, 7.965, 9.457], [-3.982, 11.947, 9.457], [0.0, 0.0, 9.457], [0.0, 3.982, 9.457], [0.0, 7.965, 9.457], [-1.991, 9.956, 9.457], [-5.974, 9.956, 9.457], [1.991, 1.991, 9.457], [1.991, 5.974, 9.457], [-1.991, 5.974, 9.457], [-1.926, 9.891, 11.39], [-5.916, 9.898, 11.395], [2.049, 1.934, 11.37], [2.049, 5.915, 11.402], [-1.936, 5.918, 11.397], [-4.028, 9.981, 11.466], [-4.032, 13.964, 11.435], [-0.032, 2.009, 11.454], [-0.049, 6.0, 11.454], [-4.027, 5.997, 11.437], [-2.014, 8.01, 11.438], [-2.015, 11.994, 11.466], [-5.999, 11.998, 11.436], [1.974, 4.015, 11.454], [-2.017, 4.032, 11.454], [-3.951, 7.934, 13.495], [-3.978, 11.943, 13.461], [-7.941, 11.924, 13.494], [0.023, 3.959, 13.462], [0.009, 7.954, 13.505], [-1.965, 9.931, 13.472], [-6.051, 10.034, 13.452], [2.021, 1.963, 13.532], [1.966, 5.999, 13.416], [-2.053, 6.034, 13.491], [-1.979, 9.944, 15.355], [-5.884, 9.864, 15.331], [-5.921, 13.888, 15.408], [2.08, 5.883, 15.305], [-1.876, 5.855, 15.388], [-4.05, 9.999, 15.316], [-4.023, 13.958, 15.62], [-0.065, 2.023, 15.377], [-0.049, 5.991, 15.381], [-0.108, 10.039, 15.612], [-2.072, 8.076, 15.614], [-2.035, 12.014, 15.317], [-5.988, 11.994, 15.621], [1.96, 4.047, 15.377], [-2.011, 4.031, 15.383], [0.229, 17.728, 17.603], [-1.786, 15.714, 17.602], [-5.013, 18.985, 17.825], [-8.202, 22.224, 17.592], [-3.036, 20.961, 17.831], [-6.282, 24.144, 17.593], [-1.032, 13.003, 18.017], [1.038, 14.914, 17.988], [-2.413, 18.361, 18.116], [-5.62, 21.571, 18.133], [-4.427, 16.394, 18.028], [-3.61, 23.543, 18.0], [2.059, 15.865, 20.208], [0.086, 13.892, 20.209], [-3.217, 17.137, 20.244], [-6.613, 20.504, 20.237], [-1.189, 19.168, 20.244], [-4.553, 22.564, 20.237], [-2.61, 14.574, 19.924], [-0.608, 16.555, 19.913], [-3.974, 19.925, 20.09], [-7.292, 23.239, 19.949], [-1.956, 21.891, 20.081], [-5.277, 25.207, 19.919], [-0.079, 18.026, 22.289], [-2.07, 16.034, 22.289], [-5.389, 19.353, 22.289], [-8.707, 22.672, 22.289], [-3.397, 21.344, 22.289], [-6.716, 24.663, 22.289], [-1.406, 13.379, 22.29], [0.585, 15.371, 22.29], [-2.734, 18.689, 22.29], [-6.052, 22.008, 22.29], [-4.725, 16.698, 22.29], [-4.061, 23.999, 22.29], [1.227, 16.72, 24.505], [-0.764, 14.729, 24.505], [-4.083, 18.047, 24.505], [-7.402, 21.366, 24.505], [-2.092, 20.038, 24.505], [-5.41, 23.357, 24.505], [-3.419, 15.392, 24.506], [-1.428, 17.384, 24.506], [-4.747, 20.702, 24.506], [-8.065, 24.021, 24.506], [-2.755, 22.693, 24.506], [-6.074, 26.012, 24.506]]}, "run_times": ["search of a film's placings with PET-MAD (123 atoms): 120 s on 16 vCPUs (Intel Xeon).", "r²SCAN+rVV10 relaxation of a slab, 5 runs (48 to 123 atoms): 52 to 500 s each on 16 vCPUs (AMD EPYC, Intel Xeon).", "r²SCAN+rVV10 levels of a slab (123 atoms): 112 s on 16 vCPUs (AMD EPYC)."]}